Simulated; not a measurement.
{"material": "amorphous Ge₂₈As₂₆Sb₁₅Se₃₁", "nominal_atomic_percent": {"As": 26.0, "Ge": 28.0, "Sb": 15.0, "Se": 31.0}, "how_its_cells_were_made": "A learned potential (a NEP) cooled 6 melts of about 100 atoms (starting temperature 1200 K) at 0.7 K/ps, under 0.3 GPa, and another, PET-MAD, annealed them. VASP, in r²SCAN+rVV10 without spin, then relaxed each glass's atoms and volume at 0 K. The melts were cooled under a load, which was chosen to bring six trial glasses near their measured densities. So fast a quench leaves more disorder than a real glass has, and the composition may really crystallise or unmix.", "cells": 6, "density": {"method": "The volume that VASP's r²SCAN+rVV10 gave after the learned potential's quench.", "known_error": "It was about 4% under the measured density in 32 chalcogenide glasses and films.", "g_per_cm3": 5.03}, "thermal_conductivity": {"method": "Calculated by the harmonic theory of Allen and Feldman, in r²SCAN+rVV10 without spin, by our plane-wave PAW DFT code. That relaxed each cell's atoms again at its volume, to 0.003 eV/Å, and found its force constants by perturbation theory, at 300 eV and Γ. They were interpolated to 4×4×4 wavevectors, with the long-ranged forces of the Born charges. Those forces are left out in cells 1, 2 and 5, and the levels there are smeared by 0.05 eV. A mode's diffusivity sums its couplings to the others by the heat flux, and we gave that sum's delta function a Gaussian's standard deviation of 0.41 to 0.45 meV, which is four spacings of the lower half of the modes. The modes have Bose–Einstein statistics, and the structure is frozen at every temperature. Anharmonicity, the long free paths of sound waves, any electrons' heat and a film's interfaces are left out.", "known_error": "It usually reads low, and it failed its check on changes. For about 35 chalcogenide glasses and films at room temperature, it gave a median of about 0.75 of the measured value, and 0.6 to 1.15 for eight in ten. Most bulk selenides read about 0.7, as did Ge₂Sb₂Te₅, the best-measured film, while one laboratory's films and two Te-rich glasses mostly read high. It followed the changes among bulk Ge–Ga–Se glasses, but among like tellurides it did worse than assuming none. Other temperatures are unchecked, and many such glasses soften or crystallise below 600 K.", "numerical_tests": "In tests on about ten chalcogenide cells, another k-point moved the value at 300 K by up to 4%, and the recommended 500 eV by about 1% at most. Leaving out the Born charges' forces lowered it by 2 to 6%. VASP's force constants, with our own sum, gave 7% more in one cell. Twice the atoms moved GeSe₂'s by −1 ± 3%.", "cautions": ["Some of these results are doubtful; see the notes after them."], "at_300_k_w_per_m_k": 0.178, "its_standard_error_over_the_cells": 0.003, "by_cell_at_300_k_w_per_m_k": {"1": 0.176, "2": 0.18, "3": 0.173, "4": 0.179, "5": 0.169, "6": 0.193}, "thermal_diffusivity_at_300_k_mm2_per_s": 0.123, "by_temperature_w_per_m_k": {"100 K": 0.161, "150 K": 0.171, "200 K": 0.175, "250 K": 0.177, "300 K": 0.178, "400 K": 0.18, "500 K": 0.18, "600 K": 0.18}, "notes_on_the_results": {"cautions": ["In cell 2, some interpolated modes away from Γ are imaginary, and are left out.", "Cell 5: Its response to a field was very uneven, or off by over 10% by the program's estimate, so it was run again without the field."]}}, "minimum_thermal_conductivity": {"method": "Cahill and Pohl's formula, for comparison, with the speeds of sound from Voigt's averages of VASP's r²SCAN+rVV10 elastic constants. For those a learned potential proposed how the ions follow a strain.", "known_error": "It reads high. For about 35 chalcogenides, the value at 300 K was a median 1.3 times the measured one, and 1.1 to 2.1 for eight in ten. Such cells' Young's moduli average about 14% under the measured ones, so the speeds are probably a little low.", "longitudinal_and_transverse_speeds_km_per_s": [2.81, 1.56], "at_300_k_w_per_m_k": 0.36, "at_high_temperature_w_per_m_k": 0.36}, "thermodynamics": {"method": "Our harmonic sums over the same r²SCAN+rVV10 modes of our DFT code, at constant volume.", "known_error": "They weren't checked against measurements. They leave out anharmonicity, expansion, the glass transition and the configurational entropy.", "heat_capacity_j_per_g_k": {"100 K": 0.21, "150 K": 0.252, "200 K": 0.271, "250 K": 0.281, "300 K": 0.287, "400 K": 0.294, "500 K": 0.297, "600 K": 0.298}, "vibrational_entropy_at_300_k_j_per_k_and_mole_of_atoms": 39.9, "zero_point_energy_mev_per_atom": 26.6}, "vibrations": {"method": "Our sums over the same harmonic r²SCAN+rVV10 modes and Allen–Feldman diffusivities of our DFT code, with the cells pooled. A participation ratio is 1 where all atoms share a mode's energy equally.", "known_error": "They weren't checked against measurements. In four cells of various glasses, VASP's wavenumbers agreed within about 5 cm⁻¹ (root mean square). So small a cell describes the lowest band poorly, and overstates a localised mode's participation ratio.", "columns": ["per cent of the modes", "their mean diffusivity in mm²/s", "per cent of the conductivity at 300 K", "their mean participation ratio at Γ", "per cent of the infrared intensity at Γ, by the Born charges of cells 3, 4 and 6"], "by_wavenumber_per_cm": {"0 to 20": [1.1, 0.816, 7.5, 0.28, 0.3], "20 to 40": [6.5, 0.357, 19.6, 0.45, 2.5], "40 to 60": [10.3, 0.256, 22.3, 0.45, 3.7], "60 to 80": [11.4, 0.198, 19.0, 0.47, 4.5], "80 to 100": [10.6, 0.148, 13.1, 0.47, 5.7], "100 to 120": [7.7, 0.101, 6.5, 0.4, 5.6], "120 to 140": [4.7, 0.053, 2.1, 0.25, 6.5], "140 to 160": [4.9, 0.037, 1.5, 0.19, 6.5], "160 to 180": [5.8, 0.036, 1.7, 0.19, 8.9], "180 to 200": [7.4, 0.036, 2.1, 0.18, 9.6], "200 to 220": [7.0, 0.028, 1.5, 0.16, 8.7], "220 to 240": [7.3, 0.02, 1.1, 0.14, 10.6], "240 to 260": [7.5, 0.024, 1.4, 0.15, 12.5], "260 to 280": [5.1, 0.015, 0.6, 0.1, 8.9], "280 to 300": [2.4, 0.008, 0.1, 0.05, 4.1], "300 to 320": [0.4, 0.002, 0.0, 0.03, 1.5]}}, "dielectric_response": {"method": "Perturbation theory in r²SCAN+rVV10 by our DFT code, on one shifted k-point, with the ions' part from the harmonic modes at Γ. One soft mode can dominate that part in a cell, so these are medians over cells 3, 4 and 6.", "known_error": "These weren't checked against measurements, and defect levels in a quenched cell's gap can inflate them. In 99 chalcogenide cells the electronic constant was a median 6% above that of a method in VASP, and the static one 9%. In cells 3, 4 and 6, the program warned that the k-points may be too few for this response.", "electronic_dielectric_constant": 15.0, "static_dielectric_constant": 23.2, "mean_born_charges_e": {"As": -0.52, "Ge": 1.82, "Sb": 1.72, "Se": -2.09}}, "run_times": ["r²SCAN+rVV10 relaxation, perturbation theory and Allen–Feldman sums in our DFT code, 3 runs (97 to 103 atoms): 751 to 966 s each on 16 vCPUs (AMD EPYC).", "r²SCAN+rVV10 relaxation, perturbation theory with a field and Allen–Feldman sums in our DFT code, 4 runs (97 to 103 atoms): 906 to 1,163 s each on 16 vCPUs (AMD EPYC)."]}